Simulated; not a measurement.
{"formula": "PdPtIn2", "space_group": "Fm-3m", "property": "orbital make-up of the electronic states", "method": {"name": "r²SCAN, with Löwdin's projections of the states", "program": "our DFT code", "known_error": "In our tests on 61 crystals, our DFT code and VASP agreed within 0.05 eV on a centre and 1 point on a share nine times in ten, but another choice of orbitals often changes a share by 10 to 60% of itself, and typically moves a centre by 0.1 eV, or by 0.3 for an early metal's d and 0.7 for a metal's p."}, "notes": ["Our DFT code projects the states on free atoms' orbitals, made orthogonal by Löwdin's method, and our own script averages over energy, so counts and shares are approximate.", "A shell's centre is the mean energy of the middle 80% of its filled states, over all its element's atoms, and its marks are the means around their 10% and 90% points. Its count includes its share of the bonds, so a formally empty shell has one too.", "Energies are from the Fermi level, and states are counted down to −12 eV, or −17 for In 5s and In 5p. A shell may have gaps between its marks, so its centre is a mean and needn't be a level. Weight in a distant band can pull a mark far out, and the centre too.", "Densities of states are of both spins, and are converged to about 5%, except beside narrow peaks and in dips. Those at the Fermi level are averaged over about 0.1 eV, so beside a steep edge they take in its tail.", "The rest of the states lies in shells that aren't named, such as most elements' outer s, or in no orbital, as between the atoms. Most metals' empty p shells aren't projected on, so their neighbours' counts and shares take in part of that weight.", "These states are calculated without spin–orbit coupling, which would split In 5p and Pt 5d."], "structure": {"cell": {"a": 6.549}, "sites": [["Pd", "4a", 0, 0, 0], ["Pt", "4b", 0.5, 0.5, 0.5], ["In", "8c", 0.25, 0.25, 0.25]], "relaxed_in": "r²SCAN", "starting_structure": "a calculated one from the Alexandria database"}, "values": {"filled_shells": {"Pd 4d": {"electrons_per_atom": 9.4, "centre_eV": -3.25, "lower_mark_eV": -5.0, "upper_mark_eV": -1.8}, "Pt 5d": {"electrons_per_atom": 9.1, "centre_eV": -3.53, "lower_mark_eV": -5.3, "upper_mark_eV": -1.9}, "In 5s": {"electrons_per_atom": 1.0, "centre_eV": -7.02, "lower_mark_eV": -9.5, "upper_mark_eV": -2.7}, "In 5p": {"electrons_per_atom": 2.1, "centre_eV": -4.3, "lower_mark_eV": -8.2, "upper_mark_eV": -0.8}}, "states_at_the_fermi_level_per_eV_per_atom": 0.31, "mean_states_per_eV_per_atom_in_ranges_from_the_fermi_level": {"−1.5 to 0 eV": 0.42, "−0.3 to 0 eV": 0.33, "0 to 0.3 eV": 0.32, "0 to 1.5 eV": 0.25}, "shares_at_the_fermi_level_percent": {"In 5p": 42, "Pt 5d": 19, "Pd 4d": 17, "In 5s": 13, "the rest": 10}, "states_at_the_fermi_level_per_eV_per_atom_of_its_element": {"Pd 4d": 0.21, "Pt 5d": 0.23, "In 5s": 0.078, "In 5p": 0.26}}, "ground_state": {"method": "r²SCAN", "program": "our DFT code", "energy_above_hull_meV_per_atom": 60, "magnetic_order": "none"}, "notes_on_the_results": {"notes": ["Within 1.5 eV of the Fermi level the density of states, per eV and atom and averaged over about 0.1 eV, is highest (0.57) at −1.15 eV. It stays above half of that from −1.43 to +0.47 eV. Within 1.5 eV of the Fermi level it is lowest (0.18) at +1.45 eV."]}, "run_times": {"this_property": ["Our DFT code, r²SCAN single point with density of states (4 atoms, 9×9×9 k-mesh, 17×17×17 k-mesh for the density of states): 10 s on 4 vCPUs (AMD EPYC)."]}}